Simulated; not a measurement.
{"formula": "CeCuAl3", "space_group": "I4mm", "property": "plasma frequency and Fermi velocity", "method": {"name": "r²SCAN", "program": "The DFT code and BoltzTraP2 26.3.1", "known_error": "In our tests on 28 metals, its plasma frequencies missed the measured ones by 13% in the median and were mostly too high, most of all in the magnets Fe and FeSn, at 1.7 and 2.6 times the measured."}, "notes": ["BoltzTraP2 interpolated the bands from 314 irreducible k-points. The sums over the Fermi surface are at 300 K, without spin–orbit coupling, averaged over magnetic domains. The plasma frequency is Drude's, unscreened. All electrons are taken to have one mean free path λ, which isn't calculated. Correlations that make electrons heavier are left out.", "These are the figures of the magnetic order that is given, and can change much with that order.", "Where Ce's 4f states lie at the Fermi level, their correlation can make the real velocity and plasma frequency far lower.", "The remaining notes are on the crystal's structure and ground state.", "r²SCAN leaves the 4f electron of trivalent Ce at the Fermi level, which can make an insulator a metal. A partly filled 4f shell has several states in r²SCAN, and a calculation can end in one that is up to 0.1 eV per atom above the lowest.", "r²SCAN can give a metal moments that are too large, or that the real one lacks, and can choose the wrong order."], "caution": "The crystal's structure or ground state is in some doubt; see the notes after the results.", "values": {"plasma_frequency_eV": 3.04, "rms_fermi_velocity_1e5_m_per_s": 4.41, "resistivity_times_mean_free_path_1e-16_ohm_m2": 24.4, "lowest_plasma_frequency_eV": 2.76, "highest_plasma_frequency_eV": 3.16, "resistivity_times_mean_free_path_along_best_axis_1e-16_ohm_m2": 22.3, "resistivity_times_mean_free_path_along_worst_axis_1e-16_ohm_m2": 30.3}, "structure": {"cell": {"a": 4.228, "c": 10.621}, "sites": [["Ce", "2a", 0, 0, 0], ["Cu", "2a", 0, 0, 0.3655], ["Al", "2a", 0, 0, 0.5907], ["Al", "4b", 0, 0.5, 0.2491]], "relaxed_in": "r²SCAN", "starting_structure": "a calculated one from the Materials Project"}, "ground_state": {"method": "r²SCAN", "program": "dft", "energy_above_hull_meV_per_atom": 0, "magnetic_order": "antiferromagnetic", "kind_of_order_is_decided_in_this_method": false}, "notes_on_the_results": {"notes": ["The plasma frequency is 3.16 eV in the ab plane and 2.76 along c, with a root mean square of 3.04.", "The resistivity times λ is 22.3 × 10⁻¹⁶ Ω m² in the ab plane and 30.3 along c, with a harmonic mean of 24.4.", "The remaining notes are on the crystal's structure and ground state.", "The magnetic order is undecided, since the lowest states are too close to rank with confidence."]}, "run_times": {"this_property": ["r²SCAN single point with band energies, 9 runs (10 atoms, 576 k-points, spin-polarised): from 2.5 min (bands at 128 k-points) to 14 min (bands at 314 k-points) on 16 vCPUs (AMD EPYC), summing to 62 min.", "BoltzTraP2, band interpolation and Boltzmann transport, 2 runs (10 atoms): 5 s (14 bands, 314 irreducible k-points) and 6 s (12 bands, 128 irreducible k-points) on 4 vCPUs (AMD EPYC).", "Together these used 17 vCPU-hours."]}}